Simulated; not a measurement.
{"formula": "Fe3In2S2", "space_group": "R-3m", "property": "plasma frequency and Fermi velocity", "method": {"name": "r²SCAN", "program": "The DFT code and BoltzTraP2 26.3.1", "known_error": "In our tests on 28 metals, its plasma frequencies missed the measured ones by 13% in the median and were mostly too high, most of all in the magnets Fe and FeSn, at 1.7 and 2.6 times the measured."}, "notes": ["BoltzTraP2 interpolated the bands from 189 irreducible k-points. The sums over the Fermi surface are at 300 K, without spin–orbit coupling. The plasma frequency is Drude's, unscreened. All electrons are taken to have one mean free path λ, which isn't calculated. Correlations that make electrons heavier are left out.", "These are the figures of the magnetic order that is given, and can change much with that order.", "The remaining notes are on the crystal's structure and ground state.", "r²SCAN can give a metal moments that are too large, or that the real one lacks, and can choose the wrong order.", "r²SCAN puts the magnetic metals Cr, Fe and Co too low in energy beside many of their compounds, so this crystal's energy above the hull may be too high."], "values": {"plasma_frequency_eV": 3.54, "rms_fermi_velocity_1e5_m_per_s": 3.95, "resistivity_times_mean_free_path_1e-16_ohm_m2": 17.8, "lowest_plasma_frequency_eV": 2.53, "highest_plasma_frequency_eV": 3.96, "resistivity_times_mean_free_path_along_best_axis_1e-16_ohm_m2": 14.2, "resistivity_times_mean_free_path_along_worst_axis_1e-16_ohm_m2": 36.0, "spin_polarisation_of_current_percent": 52}, "structure": {"cell": {"a": 5.392, "c": 14.25}, "sites": [["Fe", "9d", 0.5, 0, 0.5], ["In", "3a", 0, 0, 0], ["In", "3b", 0, 0, 0.5], ["S", "6c", 0, 0, 0.2799]], "relaxed_in": "r²SCAN", "starting_structure": "a calculated one from the Alexandria database"}, "ground_state": {"method": "r²SCAN", "program": "dft", "energy_above_hull_meV_per_atom": 145, "magnetic_order": "ferromagnetic"}, "notes_on_the_results": {"notes": ["The plasma frequency is 3.96 eV in the ab plane and 2.53 along c, with a root mean square of 3.54.", "The resistivity times λ is 14.2 × 10⁻¹⁶ Ω m² in the ab plane and 36.0 along c, with a harmonic mean of 17.8.", "The mean plasma frequency is 3.09 eV for the majority spin and 1.74 eV for the minority spin, which add in squares. In these sums the two spins have 0.17 and 0.35 states per eV and atom, with root-mean-square velocities of 5.97 and 2.38 × 10⁵ m/s. With one relaxation time, the current's spin polarisation is 52%, in favour of the majority spin."]}, "run_times": {"this_property": ["r²SCAN single point with band energies, 3 runs (7 atoms, 800 k-points, spin-polarised): from 12 s (bands at 85 k-points) to 19 s (bands at 320 k-points) on 16 vCPUs (AMD EPYC), summing to 44 s.", "BoltzTraP2, band interpolation and Boltzmann transport, 2 runs (7 atoms, 10 bands): 10 s (85 irreducible k-points) and 13 s (189 irreducible k-points) on 4 vCPUs (AMD EPYC).", "Together these used 13 vCPU-minutes."]}}